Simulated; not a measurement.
{"formula": "Ba3Cr2O8", "space_group": "Cc", "property": "orbital make-up of the electronic states", "method": {"name": "r²SCAN+U (U = 1 eV on Cr), with Löwdin's projections of the states", "program": "our DFT code", "known_error": "In our tests on eleven compounds of Cr to Ni, VASP's U, which acts on other orbitals than our DFT code's, gave the d states 1 to 9 points more of the valence edge, in one made the lowest empty state another band's, and moved the d states' centre up by up to 0.4 eV and the anion's p down by up to 0.6 in the five where those were compared, while another choice of orbitals often changes a share by 10 to 60% of itself."}, "notes": ["Our DFT code projects the states on free atoms' orbitals, made orthogonal by Löwdin's method, and our own script averages over energy, so counts and shares are approximate.", "A shell's centre is the mean energy of the middle 80% of its filled states, over all its element's atoms, and its marks are the means around their 10% and 90% points. Its count includes its share of the bonds, so a formally empty shell has one too.", "What a shell has below the lowest energy that is counted, as in the 2s bands of N, O and F, is left out, so its count can be short.", "Energies are from the valence-band top, and states are counted down to −12 eV, or −17 for Ba 5p. A shell may have gaps between its marks, so its centre is a mean and needn't be a level. Weight in a distant band can pull a mark far out, and the centre too.", "The U lowers the filled states of the shell that it acts on and raises the empty ones, so these figures depend on its size.", "The shares of the highest filled and the lowest empty state are means over any states that are degenerate with them. Those within 0.3 eV can differ, since a flatter band nearby can outweigh that state.", "The rest of the states lies in shells that aren't named, such as most elements' outer s, or in no orbital, as between the atoms. Most metals' empty p shells aren't projected on, so their neighbours' counts and shares take in part of that weight.", "The empty d shell of Ba is projected on for the shares, and not for the counts.", "The d shell of Ba is wide enough to take in part of the neighbours' states, so its weight in the filled states can be too high.", "These states are calculated without spin–orbit coupling, which would split Ba 5p.", "The remaining notes are on the crystal's structure and ground state.", "r²SCAN+U can choose the wrong magnetic order, or give one to a crystal that really has none."], "caution": "The crystal's structure or ground state is in some doubt; see the notes after the results.", "values": {"filled_shells": {"Ba 5p": {"electrons_per_atom": 5.9, "centre_eV": -12.44, "lower_mark_eV": -12.9, "upper_mark_eV": -11.5}, "Cr 3d": {"electrons_per_atom": 3.9, "centre_eV": -5.03, "lower_mark_eV": -5.8, "upper_mark_eV": -1.6}, "O 2p": {"electrons_per_atom": 4.9, "centre_eV": -4.02, "lower_mark_eV": -5.5, "upper_mark_eV": -2.7}}, "shares_within_0.3_eV_of_the_valence_band_top_percent": {"Cr 3d": 47, "O 2p": 44, "Ba 5d": 4, "the rest": 4}, "shares_within_0.3_eV_of_the_conduction_band_bottom_percent": {"Cr 3d": 56, "O 2p": 36, "Ba 5d": 4, "the rest": 4}, "shares_of_the_highest_filled_state_percent": {"O 2p": 48, "Cr 3d": 46, "Ba 5d": 2, "the rest": 4}, "shares_of_the_lowest_empty_state_percent": {"Cr 3d": 56, "O 2p": 34, "Ba 5d": 4, "the rest": 5}, "other_spins_edge_below_the_valence_band_top_eV": 2.42, "other_spins_edge_above_the_conduction_band_bottom_eV": 0.8, "top_and_bottom_have_opposite_spins": false}, "structure": {"cell": {"a": 9.961, "b": 5.748, "c": 14.628, "beta": 103.05}, "sites": [["Ba", "4a", 0, 0.238, 0], ["Ba", "4a", 0.0916, 0.2512, 0.3088], ["Ba", "4a", 0.3861, 0.2512, 0.1911], ["Cr", "4a", 0.1922, 0.2483, 0.6102], ["Cr", "4a", 0.2854, 0.2507, 0.8897], ["O", "4a", 0.1112, 0.2495, 0.8461], ["O", "4a", 0.1285, 0.4928, 0.651], ["O", "4a", 0.1287, 0.0078, 0.6546], ["O", "4a", 0.138, 0.2288, 0.4929], ["O", "4a", 0.3084, 0.2674, 0.0071], ["O", "4a", 0.3548, 0.4875, 0.8473], ["O", "4a", 0.3555, 0.0099, 0.8516], ["O", "4a", 0.3666, 0.2523, 0.6494]], "relaxed_in": "r²SCAN+U (U = 1 eV on Cr)", "starting_structure": "a calculated one from the Materials Project"}, "ground_state": {"method": "r²SCAN+U", "program": "our DFT code", "energy_above_hull_meV_per_atom": 0, "magnetic_order": "ferromagnetic"}, "notes_on_the_results": {"notes": ["The highest energy at which Ba 5p holds most of the states is −12.10 eV, and the next band begins 6.05 eV above that.", "The remaining notes are on the crystal's structure and ground state.", "The crystal's relaxation began in space group P1 with 26 atoms in the primitive cell, and ended within 0.03 Å of the higher symmetry of space group Cc.", "The electrons with a U may settle in several states, and this is the lowest that a search found in this cell.", "In our tests on oxides of tetravalent or pentavalent Cr, so narrow a gap in r²SCAN with a U was typically a quarter of HSE06's. So it may be several times too narrow, though the only one that we could set against measurement was too wide."]}, "run_times": {"this_property": ["Our DFT code, r²SCAN+U single point with density of states, 2 runs (26 atoms, 108 k-points, 528-point k-mesh for the density of states, spin-polarised): 8.3 to 9.3 min each on 16 vCPUs (AMD EPYC).", "Of these, the runs added for the analysis of the shells (methods run: r²SCAN+U) used 2.2 vCPU-hours.", "Of these, the runs added for the analysis of the band edges (methods run: r²SCAN+U) used 2.5 vCPU-hours.", "A calculation may also rest on runs that weren't added for it."]}}